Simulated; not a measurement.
{"formula": "Ir3Te4Se2", "space_group": "C2/m", "property": "relaxed structure and formation energy", "method": {"name": "r²SCAN", "program": "our DFT code", "known_error": "On compounds other than oxides and halides in our tests, it missed measured formation enthalpies by 0.06 eV per atom and volumes by 1.6% on average. Its competing phases and elements may have used any of our builds. Put on one zero, their energies agreed within 0.13 meV per atom in nine of ten, but about one magnetic run in fifty ended in another state."}, "notes": ["A learned potential took the relaxation's first steps, and DFT finished it. No distortion of lower symmetry was looked for, except any that an order of spins or orbitals brings, so the crystal may be unstable against one.", "The values with spin–orbit coupling rest on a further run, with no atom moved. All the others leave it out. In our tests on six compounds, our DFT code and VASP differed by 0.01 eV per atom on average in the coupling's effect on the formation energy.", "The hull is built from a list of measured and predicted phases of these elements, in the same method. Most of those were relaxed by a learned potential and then loosely by DFT, which in a few left the potential's cell as it was.", "In our tests the cohesive energies of 22 transition metals missed by 0.4 eV per atom on average, and a compound carries its elements' errors in proportion.", "The states at the Fermi level are averaged over about 0.1 eV.", "A label such as Ir1 counts that element's sites, in the structure's order.", "The formation energy is relative to fcc Ir, trigonal Te and trigonal Se."], "structure": {"cell": {"a": 19.446, "b": 3.95, "c": 5.412, "beta": 90.26}, "sites": [["Ir", "2a", 0, 0, 0], ["Ir", "4i", 0.3365, 0, 0.4919], ["Te", "4i", 0.1263, 0, 0.7971], ["Te", "4i", 0.4547, 0, 0.7166], ["Se", "4i", 0.2183, 0, 0.2827]], "relaxed_in": "r²SCAN", "before_relaxation": {"source": "a calculated one from the Open Quantum Materials Database", "space_group": "C2/m", "cell": {"a": 19.612, "b": 3.987, "c": 5.386, "beta": 90.31}, "sites": [["Ir", "2a", 0, 0, 0], ["Ir", "4i", 0.3365, 0, 0.4906], ["Te", "4i", 0.1267, 0, 0.8002], ["Te", "4i", 0.4547, 0, 0.7168], ["Se", "4i", 0.2179, 0, 0.2824]]}}, "values": {"formation_energy_eV_per_atom": -0.332, "energy_above_hull_meV_per_atom": 40, "cohesive_energy_eV_per_atom": 4.28, "band_gap_eV": 0.0, "states_at_fermi_level_per_eV_per_atom": 0.2, "unenhanced_sommerfeld_coefficient_mJ_per_K2_per_mol_of_atoms": 0.46, "density_g_per_cm3": 9.95, "volume_Å3_per_atom": 23.09, "magnetic_order": "none", "formation_energy_with_spin_orbit_eV_per_atom": -0.318, "band_gap_with_spin_orbit_eV": 0.0, "states_at_fermi_level_with_spin_orbit_per_eV_per_atom": 0.2, "dimensions_of_bonding": 3, "is_polar": false, "nearest_neighbours_Å": {"Ir–Se": 2.56, "Ir–Te": 2.6}, "neighbours": {"Ir1": "6 Te (4 at 2.65 and 2 at 2.70 Å) [IrTe₆ octahedron, angles 84 to 96°]", "Ir2": "3 Se at 2.56 Å and 3 Te (1 at 2.60 and 2 at 2.62 Å) [IrSe₃Te₃ octahedron, angles 80 to 101°]", "Te1": "3 Ir (2 at 2.62 and 1 at 2.70 Å)", "Te2": "3 Ir (1 at 2.60 and 2 at 2.65 Å) and 1 Te at 2.94 Å", "Se": "3 Ir at 2.56 Å"}, "shortest_distances_of_other_pairs_Å": {"Ir–Ir": 3.9}, "lowest_mixture_of_other_formulas": [{"formula": "IrTe2", "space_group": "Pnma", "share_of_atoms": 0.667, "formation_energy_eV_per_atom": -0.346, "structure_is_from": "the Materials Project"}, {"formula": "IrSe2", "space_group": "Pnma", "share_of_atoms": 0.333, "formation_energy_eV_per_atom": -0.416, "structure_is_from": "the Materials Project"}], "energy_above_that_mixture_meV_per_atom": 37}, "notes_on_the_results": {"notes": ["Through its 6 Te, Ir1 shares edges with 2 Ir, and corners with 8 Ir (Ir–Te–Ir 120 to 124°). Through its 3 Te and 3 Se, Ir2 shares edges with 4 Ir, and corners with 4 Ir (Ir–Te–Ir 120 to 124°).", "The crystal lies 40 meV per atom above another structure of this formula, one from OQMD in space group C2/m too but with its atoms arranged differently. That structure has a formation energy of −0.372 eV per atom and 22.6 Å³ per atom, and is listed with 9 atoms in its primitive cell. On its own mesh of k-points, that structure's gap is zero in r²SCAN.", "The IrTe₂ in the mixture lies 37 meV per atom below a measured form, which is in space group P-3m1 (COD 9009106).", "No lower state came from starting with parallel spins."]}, "run_times": {"relaxation_and_ground_state": ["The learned potential PET-MAD, first guess at the structure, which DFT may not use (9 atoms): 19 s on 4 vCPUs (AMD EPYC).", "Our DFT code, r²SCAN single point, 2 runs (9 atoms): 7 s (160 k-points, light settings) and 8 s (48 k-points, spin-polarised) on 4 vCPUs (AMD EPYC).", "Our DFT code, r²SCAN single point, 3 runs (9 atoms): from 6 s (160 k-points, spin-polarised, light settings) to 13 s (450 k-points) on 16 vCPUs (AMD EPYC), summing to 27 s.", "Our DFT code, r²SCAN relaxation (9 atoms, 200 k-points, 8 steps): 14 s on 16 vCPUs (AMD EPYC).", "Our DFT code, r²SCAN single point with band energies (9 atoms, 200 k-points, bands at 264 k-points): 21 s on 16 vCPUs (AMD EPYC).", "Our DFT code, r²SCAN single point with density of states (9 atoms, 120 k-points, 960-point k-mesh for the density of states): 16 s on 16 vCPUs (AMD EPYC).", "Our DFT code, r²SCAN+SOC single point with density of states (9 atoms, 120 k-points, 960-point k-mesh for the density of states): 46 s on 16 vCPUs (AMD EPYC).", "Together these used 35 vCPU-minutes."]}}